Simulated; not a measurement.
{"formula": "Ag2NiTi2S6", "space_group": "P-31m", "property": "magnetic ground state among collinear orders", "method": {"name": "r²SCAN", "program": "dft", "known_error": "On insulators without a U in our tests, it told rightly whether a magnet has a net moment or is an antiferromagnet in 124 of 135, missed measured ordered moments by 0.4 μB on average, and gave an order to 9 of 22 that really have none. Its competing phases and elements may have used any of our builds. Put on one zero, their energies agreed within 0.13 meV per atom in nine of ten, but about one magnetic run in fifty ended in another state."}, "notes": ["The moments are spins alone, and a site's is that within a sphere whose radius is about 0.4 of its atom's shortest bond.", "r²SCAN's large moments can open a gap in a chalcogenide or pnictide of Fe, Co or Ni that is really a metal, as FeSe is, though a real gap may also be over twice as wide."], "caution": "Some of these results are doubtful; see the notes after them.", "values": {"magnetic_order": "antiferromagnetic", "kind_of_order_is_decided_in_this_method": true, "net_moment_μB_per_formula_unit": 0.0, "site_moments_μB": {"Ni": [1.33, -1.33], "Ti": [0.07, -0.07], "S": [0.05, -0.05]}, "list_of_orders": [{"order": "the ground state's order (spins opposed in none of the Ni–Ni pairs at 6.04 Å and all at 6.40 Å)", "energy_meV_per_magnetic_atom": -4.4}, {"order": "parallel spins", "energy_meV_per_magnetic_atom": 0}, {"order": "spins opposed in 2/3 of the Ni–Ni pairs at 6.04 Å and none at 6.40 Å", "energy_meV_per_magnetic_atom": 3.9}, {"order": "spins opposed in 2/3 of the Ni–Ni pairs at 6.04 Å and all at 6.40 Å", "energy_meV_per_magnetic_atom": 4.9}]}, "structure": {"cell": {"a": 6.045, "c": 6.404}, "sites": [["Ag", "2c", "1/3", "2/3", 0], ["Ni", "1b", 0, 0, 0.5], ["Ti", "2d", "1/3", "2/3", 0.5], ["S", "6k", 0.329, 0, 0.2867]], "relaxed_in": "r²SCAN", "starting_structure": "a calculated one from the Alexandria database"}, "ground_state": {"method": "r²SCAN", "program": "dft", "energy_above_hull_meV_per_atom": 36}, "notes_on_the_results": {"notes": ["By their coarse meshes of k-points, the list's energies can be several meV off.", "Spins are parallel out to 6.04 Å, and opposed in all of the Ni–Ni pairs at 6.40 Å and in all at 8.81 Å. The spins form alternating (001) layers, 6.4 Å apart. With its spins parallel, the net moment is 2.00 μB per formula unit, which counts the spin outside the spheres too.", "This is the lowest state found from five collinear starts. The list's distances and energies, per Ni, are from rougher runs with fewer k-points, on the structure relaxed from parallel spins. With the full k-points, and relaxed only where that promised a gain, this state lies 4.4 meV per Ni below parallel spins. Relaxing this order promised next to no gain, so its structure is the one to which the parallel start relaxed. The list leaves out the state without moments, which lies at +670."]}}